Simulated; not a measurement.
{"formula": "K4CuSi2O7", "space_group": "P-1", "property": "relaxed structure and formation energy", "method": {"name": "r²SCAN+U (U = 3 eV on Cu)", "program": "dft", "known_error": "On oxides, oxysalts and halides of mono- and divalent Cu in our tests, each left out of the fit of its elements' energies, it missed measured formation enthalpies by 0.02 eV per atom on average. Its competing phases and elements may have used any of our builds. Put on one zero, their energies agreed within 0.13 meV per atom in nine of ten, but about one magnetic run in fifty ended in another state."}, "notes": ["A learned potential took the relaxation's first steps, and DFT finished it. No distortion of lower symmetry was looked for, except any that an order of spins or orbitals brings, so the crystal may be unstable against one.", "The hull is built from a list of measured and predicted phases of these elements, in the same method. Most of those were relaxed by a learned potential and then loosely by DFT, which in a few left the potential's cell as it was.", "The energies of the metals with a U, and of O₂, F₂ and Cl₂, each have a shift that is fitted to measured formation enthalpies.", "A label such as K1 counts that element's sites, in the structure's order.", "The formation energy is relative to bcc K, Cu's fitted energy, diamond Si and O₂'s fitted energy.", "Our list of phases has no other structure of this formula, so none was compared.", "Its gap is called direct or indirect in the zone of the magnetic cell, which is twice as large as the crystal's primitive cell and folds its bands.", "In our tests on ten oxides and oxychlorides of divalent Cu, the gap in r²SCAN with a U missed measured ones by 0.4 eV on average, and was from 1.0 too narrow to 0.4 too wide.", "r²SCAN+U can choose the wrong magnetic order, or give one to a crystal that really has none."], "caution": "Some of these results are doubtful; see the notes after them.", "structure": {"cell": {"a": 6.057, "b": 6.778, "c": 6.861, "alpha": 113.73, "beta": 99.8, "gamma": 106.52}, "sites": [["K", "2i", 0.1867, 0.4304, 0.7844], ["K", "2i", 0.4289, 0.9528, 0.7194], ["Cu", "1a", 0, 0, 0], ["Si", "2i", 0.2787, 0.4264, 0.2745], ["O", "1h", 0.5, 0.5, 0.5], ["O", "2i", 0.0189, 0.2641, 0.2745], ["O", "2i", 0.2858, 0.658, 0.2624], ["O", "2i", 0.3176, 0.2328, 0.0571]], "relaxed_in": "r²SCAN+U (U = 3 eV on Cu)", "before_relaxation": {"source": "a calculated one from the Open Quantum Materials Database", "space_group": "P-1", "cell": {"a": 6.016, "b": 6.791, "c": 6.858, "alpha": 114, "beta": 99.32, "gamma": 106.67}, "sites": [["K", "2i", 0.1835, 0.4237, 0.7828], ["K", "2i", 0.4335, 0.9528, 0.7212], ["Cu", "1a", 0, 0, 0], ["Si", "2i", 0.2783, 0.4284, 0.2744], ["O", "1h", 0.5, 0.5, 0.5], ["O", "2i", 0.0137, 0.2673, 0.2751], ["O", "2i", 0.2887, 0.6627, 0.2633], ["O", "2i", 0.3195, 0.2343, 0.0546]]}}, "values": {"formation_energy_eV_per_atom": -2.345, "energy_above_hull_meV_per_atom": 10, "band_gap_eV": 2.21, "gap_is_direct": false, "least_direct_gap_eV": 2.22, "density_g_per_cm3": 2.76, "volume_Å3_per_atom": 16.7, "magnetic_order": "antiferromagnetic", "kind_of_order_is_decided_in_this_method": true, "net_moment_μB_per_formula_unit": 0.0, "dimensions_of_bonding": 3, "is_polar": false, "nearest_neighbours_Å": {"Si–O": 1.59, "Cu–O": 1.96, "K–O": 2.65}, "neighbours": {"K1": "7 O at 2.69 to 3.08 Å [1 more O at 3.46 Å]", "K2": "6 O at 2.65 to 3.02 Å", "Cu": "4 O (2 at 1.96 and 2 at 1.97 Å) [CuO₄ square, angles 80 to 100°]", "Si": "4 O (1 at 1.59, 1 at 1.64 and 2 at 1.65 Å) [SiO₄ tetrahedron, angles 101 to 116°]", "O1": "2 Si at 1.65 Å (180° apart) and 4 K at 3.02 Å", "O2": "1 Si at 1.64 Å, 1 Cu at 1.96 Å (Si–O–Cu 90°) and 3 K (1 at 2.71, 1 at 2.82 and 1 at 3.08 Å)", "O3": "1 Si at 1.59 Å and 4 K at 2.65 to 2.87 Å", "O4": "1 Si at 1.65 Å, 1 Cu at 1.97 Å (Si–O–Cu 89°) and 4 K at 2.67 to 2.90 Å"}, "shortest_distances_of_other_pairs_Å": {"Cu–Si": 2.55, "K–Si": 3.25, "Si–Si": 3.31, "K–Cu": 3.5, "K–K": 3.51}, "lowest_mixture_of_other_formulas": [{"formula": "K2SiO3", "space_group": "Cmce", "share_of_atoms": 0.857, "formation_energy_eV_per_atom": -2.612, "structure_is_by_analogy": true}, {"formula": "CuO", "space_group": "C2/c", "share_of_atoms": 0.143, "formation_energy_eV_per_atom": -0.813, "structure_is_from": "the Materials Project"}], "energy_above_that_mixture_meV_per_atom": 10}, "notes_on_the_results": {"notes": ["The lowest orders that were compared lie within 1 meV per magnetic atom of each other, so in this method the crystal would order only below about 10 K, if at all, unless other pairs of spins couple more strongly.", "Through its 4 O, Cu shares edges with 2 Si. Through its 4 O, Si shares an edge with 1 Cu, and a corner with 1 Si (Si–O–Si 180°). That count leaves out K.", "The K₂SiO₃ in the mixture lies 5 meV per atom below a measured form, which is in space group P2_1/c (COD 1530995).", "Occupations of the d shells' natural orbitals, out of 1 for each spin, with U = 3 eV on Cu: Cu, majority 1.00 × 3, 0.99, 0.98 and minority 1.00 × 3, 0.97, 0.42.", "The electrons with a U may settle in several states, and this is the lowest that a search found in this cell."]}, "run_times": {"relaxation_and_ground_state": ["The learned potential PET-MAD, first guess at the structure, which DFT may not use (14 atoms): 8 s on 4 vCPUs (AMD EPYC).", "r²SCAN+U single point, 3 runs (14 atoms): from 13 s (48 k-points, light settings) to 22 s (45 k-points, spin-polarised) on 4 vCPUs (Intel Xeon), summing to 54 s.", "r²SCAN+U single point, 15 runs (spin-polarised): from 5 s (14 atoms, 48 k-points, light settings) to 40 s (28 atoms, 90 k-points) on 16 vCPUs (Intel Xeon), summing to 3.1 min.", "r²SCAN+U search for the lowest filling of the orbitals, 2 runs (spin-polarised, light settings): 18 s (14 atoms, 12 k-points) and 34 s (28 atoms, 9 k-points) on 4 vCPUs (Intel Xeon).", "r²SCAN+U relaxation (14 atoms, 45 k-points, spin-polarised, 6 steps): 15 s on 16 vCPUs (Intel Xeon).", "r²SCAN+U single point with band energies, 2 runs (28 atoms, 90 k-points, spin-polarised): 53 s (bands at 87 k-points) and 67 s (bands at 69 k-points) on 16 vCPUs (Intel Xeon).", "Together these used 93 vCPU-minutes."]}}